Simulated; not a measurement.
{"formula": "Sr4SbAsO", "space_group": "I4mm", "property": "point defect", "of": {"defect": "Li on Sr's site", "site": ["Sr", "4b", 0, 0.5, 0.1608]}, "method": {"name": "DD-RSH-CAM supercell at one k-point, with the atoms held where r²SCAN+rVV10 left them after a search in PBEsol, and corrected for its size", "program": "VASP 6.6.1, with our DFT code for the band gap and the permittivities, and pydefect 0.10.1 for the correction", "known_error": "Four deep acceptors' levels were 0.4 to 1.2 eV deeper than measured."}, "notes": ["Charges from +1 to −1 were calculated, in a supercell of 56 atoms whose images lie 9.7 Å apart. There, at one mean-value k-point, away from Γ, VASP relaxed 13 defect structures with PBEsol, and then, with r²SCAN+rVV10, the best at each charge that the defect held. A relaxation stops, often at its first step in the second functional, once it is predicted to gain under 4 meV more in the first or 8 meV in the second, and that gain is counted. One that runs out of steps may have up to 50 meV left. The size correction (after Kumagai and Oba) uses a static permittivity of 14 to 21 by axis. Of three sites it is on the one that is lowest at a charge of −1, by 0.47 and 0.53 eV in PBEsol. Its other charges were started only there, and on another site its levels may differ.", "Only the nearest neighbours are listed, so longer bonds may be left out.", "In our tests on nine oxides of Zn, Cd or main-group metals, DD-RSH-CAM's gap was always wider than the measured one, by 0.7 eV on average. So this gap may be too wide, and levels may lie nearer one edge or both than is given.", "The remaining notes are on the crystal's structure and ground state.", "The gap in r²SCAN+rVV10 is typically 20 to 30% too narrow, by our tests.", "With spin–orbit coupling a gap in r²SCAN+rVV10 is usually too narrow, so it needn't be nearer the real one than the gap without."], "structure": {"cell": {"a": 4.871, "c": 17.063}, "sites": [["Sr", "2a", 0, 0, 0], ["Sr", "2a", 0, 0, 0.3498], ["Sr", "4b", 0, 0.5, 0.1608], ["Sb", "2a", 0, 0, 0.8039], ["As", "2a", 0, 0, 0.5317], ["O", "2a", 0, 0, 0.1465]], "relaxed_in": "r²SCAN+rVV10", "starting_structure": "a calculated one, made by putting other elements into a structure from the Materials Project or the Crystallography Open Database and relaxing it with the learned potential PET-OMat"}, "values": {"host_band_gap_eV": 1.95, "stable_charges": [0, -1], "further_charges_may_be_stable": true, "transition_levels": [{"charges": "0/-1", "above_valence_band_eV": 0.05, "below_conduction_band_eV": 1.91}]}, "ground_state": {"method": "r²SCAN+rVV10", "program": "our DFT code", "energy_above_hull_meV_per_atom": 0, "magnetic_order": "none"}, "notes_on_the_results": {"notes": ["VASP then ran DD-RSH-CAM on three of the defect's structures and on the perfect cell, with the atoms held. Those are the states that were stable in r²SCAN or might become so, and the hybrid hasn't tested any other charge. The valence-band top is the perfect cell's highest level, moved by r²SCAN's step from its k-point to the true top, and the gap of 2.0 eV is DD-RSH-CAM's by our DFT code. These values leave out spin–orbit coupling, which narrows the ground state's gap by 0.13 eV. DD-RSH-CAM's share of exact exchange falls from 100% at short range to 14% at long range, which is the inverse of the crystal's electronic permittivity, and is half way between at 0.4 Å.", "As the Fermi level rises through the gap, the defect's charge goes from 0 to −1. (0/−1) lies 0.05 eV above the valence-band top and 1.91 eV below the conduction-band bottom. No positive state was found to be stable in the gap (but no starting structure put a second hole into the first one's distortion).", "Counting from the valence-band top, the study from r²SCAN+rVV10's energies, in HSE06's gap of 1.7 eV, has (0/−1) at 0.15 eV. That puts (0/−1) 1.59 eV below HSE06's conduction-band bottom. That study's energy at a charge of 0 isn't plain r²SCAN's, whose self-interaction tends to spread a carrier. The trapped hole's energy is taken from its orbital, as calculated in the same structure without that carrier.", "At a charge of −1, it has 1 O at 1.97 Å, 2 As at 3.27 Å and 2 Sb at 3.55 Å, where Sr had 2 O at 2.45 Å, 2 As at 3.28 Å and 2 Sb at 3.45 Å (of which 1 O is now 2.83 Å away), and lies 0.3 Å off the site. At a charge of 0, with one unpaired electron and 73% of the atoms' spin on two Sb, it has 1 O at 1.99 Å and 2 As at 3.05 Å, where Sr had 2 O at 2.45 Å, 2 As at 3.28 Å and 2 Sb at 3.45 Å (of which 2 Sb are now 3.81 Å away and 1 O is now 2.79 Å away), and lies 0.5 Å off the site.", "These further numbers aren't settled. Another state at a charge of 0 isn't counted, since a carrier has a wide orbital, which in so small a cell gains too much by exchange with itself. If it is counted, then by DD-RSH-CAM's own states, at 0 and −1, (0/−1) lies 0.12 eV above the valence-band top. The energy of so spread a hole depends on the cell. At its one k-point, the perfect crystal's highest filled level lies 0.24 eV below the valence-band top, and the hole gains up to 0.22 eV by exchange with itself."]}, "run_times": {"this_property": ["Our DFT code, r²SCAN DFPT permittivity and Born charges with their ground state (7 atoms, 72 k-points, 486-point k-mesh for the density and further k-points of its own for the field's response): 2.5 min on 4 vCPUs (AMD EPYC).", "Our DFT code, RPA@r²SCAN dielectric matrix at one q-point with its ground state (7 atoms, 9 k-points, 844 empty bands, 150 eV screening cutoff): 44 s on 16 vCPUs (Intel Xeon).", "Our DFT code, DD-RSH-CAM single point (7 atoms, 72 k-points): 34 s on 16 vCPUs (Intel Xeon).", "Our DFT code, r²SCAN single point, 2 runs (7 atoms): 9 s (75 k-points) and 14 s (243 k-points) on 4 vCPUs (AMD EPYC).", "Our DFT code, r²SCAN single point with band energies, 6 runs (7 atoms, 75 k-points): from 7 s (bands at 6 k-points) to 19 s (bands at 50 k-points) on 4 vCPUs (AMD EPYC), summing to 62 s.", "Our DFT code, HSE06 single point (7 atoms, 72 k-points): 33 s on 16 vCPUs (AMD EPYC).", "Our DFT code, r²SCAN single point with band energies (7 atoms, 147 k-points, bands at 4 k-points): 13 s on 4 vCPUs (Intel Xeon).", "Our DFT code, r²SCAN DFPT Γ-point phonons, permittivity and Born charges with their ground state (7 atoms, 72 k-points, 576-point k-mesh for the density and further k-points of its own for the field's response): 1.9 min on 16 vCPUs (Intel Xeon).", "pydefect, finite-size charge corrections, 19 runs: 2 to 3 s each on 4 vCPUs, summing to 43 s.", "Its runs, timed or not, include those on the perfect crystal, and the semilocal search for the defect's structures."]}}